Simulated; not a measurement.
{"formula": "LaPS", "space_group": "Pnma", "property": "point defect", "of": {"defect": "S vacancy", "site": ["S", "4c", 0.0144, 0.25, 0.311]}, "method": {"name": "HSE06 supercell at one k-point, with the atoms held where r²SCAN left them after a search in PBEsol, and corrected for its size", "program": "VASP 6.6.1, with our DFT code for the band gap and the permittivities, and pydefect 0.10.1 for the correction", "known_error": "Seven anion vacancies' levels were 0.5 eV from measured ones on average."}, "notes": ["Charges from +2 to −2 were calculated, in a supercell of 96 atoms whose images lie 11.5 Å apart. There, at one mean-value k-point, away from Γ, VASP relaxed nine defect structures with PBEsol, and then, with r²SCAN, the best at each charge that the defect held. A relaxation stops, often at its first step in the second functional, once it is predicted to gain under 4 meV more in the first or 8 meV in the second, and that gain is counted. One that runs out of steps may have up to 50 meV left. The size correction (after Kumagai and Oba) uses a static permittivity of 16.2 to 17.2 by axis. Of two sites it is on the one that is lowest at a charge of 0, by 0.41 eV in PBEsol. Its other charges were started only there, and on another site its levels may differ.", "A shallow level's depth isn't the hybrid's own, since the model takes its mass and permittivity from the study in r²SCAN."], "caution": "Some of these results are doubtful; see the notes after them.", "structure": {"cell": {"a": 5.737, "b": 5.636, "c": 17.342}, "sites": [["La", "4c", 0.0163, 0.25, 0.1374], ["La", "4c", 0.483, 0.25, 0.8504], ["P", "8d", 0.1879, 0.0497, 0.503], ["S", "4c", 0.0144, 0.25, 0.311], ["S", "4c", 0.4876, 0.25, 0.6801]], "relaxed_in": "r²SCAN", "starting_structure": "a calculated one from the Materials Project"}, "values": {"host_band_gap_eV": 0.74, "stable_charges": [2, 1, 0], "transition_levels": [{"charges": "+2/+1", "above_valence_band_eV": 0.67, "below_conduction_band_eV": 0.07, "kind": "shallow donor"}, {"charges": "+1/0", "above_valence_band_eV": 0.72, "below_conduction_band_eV": 0.02, "kind": "shallow donor"}]}, "ground_state": {"method": "r²SCAN", "program": "our DFT code", "energy_above_hull_meV_per_atom": 0, "magnetic_order": "none"}, "notes_on_the_results": {"notes": ["VASP then ran HSE06 on two of the defect's structures and on the perfect cell, with the atoms held. Those are the states that were stable in r²SCAN or might become so, and the hybrid hasn't tested any other charge. The valence-band top is the perfect cell's highest level, moved by r²SCAN's step from its k-point to the true top, and the gap of 0.7 eV is HSE06's by our DFT code.", "As the Fermi level rises through the gap, the defect's charge goes from +2 to +1, then 0. (+2/+1) is shallow: no deeper state of its electron was found, and a hydrogen-like model with a calculated band mass of 0.36 free-electron masses binds it by roughly 0.07 eV. (+1/0) is shallow: no deeper state of its electron was found, and a hydrogen-like model with a calculated band mass of 0.36 free-electron masses binds it by roughly 0.017 eV. No negative state was found to be stable in the gap.", "Counting from the valence-band top, the study from r²SCAN's energies, in the same gap, has (+2/+1) shallow, about 0.07 eV from the conduction-band bottom by a hydrogen-like model; (+1/0) shallow, about 0.017 eV from the conduction-band bottom by a hydrogen-like model.", "At a charge of +2, its 5 nearest La (at first 2.90 to 3.02 Å away) move by 0.1 to 0.3 Å outwards.", "In HSE06 some of the charge is in a band at a charge of +1, so that state is left out.", "Much of the conduction-band bottom lies on La, whose 4f levels r²SCAN misplaces, so the defect's levels are less sure than usual. No search was made for a distortion that traps its electron on the host's atoms, and one so light is taken to stay free.", "These further numbers aren't settled. A state at a charge of +1 isn't counted, since some of the charge is in a band. If it is counted, then by HSE06's own states, at +2 and +1, (+2/+1) lies 0.16 eV inside the conduction band. The energy of so spread an electron depends on the cell. At its one k-point, the perfect crystal's lowest empty level lies 0.43 eV above the conduction-band bottom, and the electron gains up to 0.06 eV by exchange with itself.", "The remaining notes are on the crystal's structure and ground state.", "Learned potentials relaxed some other structures of this formula and put them higher, and DFT didn't calculate them, so one may still be lower.", "In r²SCAN, a gap as narrow as this crystal's is often half the real one, or less."]}, "run_times": {"this_property": ["Our DFT code, r²SCAN single point (24 atoms, 18 k-points): 19 s on 4 vCPUs (AMD EPYC).", "Our DFT code, HSE06 single point with band energies (24 atoms, 18 k-points, bands at 5 k-points): 3.4 min on 32 vCPUs (AMD EPYC).", "Our DFT code, r²SCAN single point with band energies (24 atoms, 36 k-points, bands at 4 k-points): 34 s on 4 vCPUs (AMD EPYC).", "Our DFT code, r²SCAN DFPT Γ-point phonons, permittivity and Born charges with their ground state (24 atoms, 50 k-points, further k-points of its own for the field's response): 3.5 min on 16 vCPUs (AMD EPYC).", "pydefect, finite-size charge corrections, 9 runs: 2 to 3 s each on 4 vCPUs, summing to 21 s.", "Its runs, timed or not, include those on the perfect crystal, and the semilocal search for the defect's structures."]}}